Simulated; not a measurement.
{"formula": "V3O4F2", "space_group": "P1", "property": "band gap", "method": {"name": "HSE06, without phonons or spin–orbit coupling", "program": "dft", "known_error": "In our tests on seven magnetic oxides of Ti or V, HSE06's gap was 0.9 to 2.2 eV wider than the measured one."}, "notes": ["The least direct gap is taken within one spin.", "HSE06's band edges were sought on its k-mesh, at points where the ground state's bands lie at or near their edges, and where its own levels pointed to a narrower gap. So a place that symmetry doesn't fix is usually taken from those bands, and is only rough.", "HSE06 can hold up moments and open a false gap in a compound that is really a metal, as many with one d electron or a mixed valence are.", "Coordinates of k are in the reciprocal axes of the conventional cell.", "The remaining notes are on the crystal's structure and ground state.", "r²SCAN+U can choose the wrong magnetic order, or give one to a crystal that really has none."], "structure": {"cell": {"a": 4.604, "b": 5.517, "c": 7.555, "alpha": 85.79, "beta": 87.46, "gamma": 86.85}, "sites": [["V", "1a", 0, 0, 0], ["V", "1a", -0.0061, 0.3296, 0.6551], ["V", "1a", 0.5016, 0.8298, 0.6604], ["V", "1a", 0.5216, 0.1838, 0.3368], ["V", "1a", 0.5397, 0.5304, 0.0068], ["V", "1a", 0.9812, 0.652, 0.3252], ["O", "1a", 0.2998, 0.4853, 0.225], ["O", "1a", 0.3073, 0.8008, 0.8942], ["O", "1a", 0.3117, 0.1307, 0.5657], ["O", "1a", 0.7012, 0.5325, 0.7678], ["O", "1a", 0.6936, 0.2117, 0.0937], ["O", "1a", 0.7181, 0.8629, 0.4283], ["O", "1a", 0.803, 0.7093, 0.0989], ["O", "1a", 0.8101, 0.373, 0.4294], ["F", "1a", 0.1959, 0.3002, 0.8946], ["F", "1a", 0.2009, 0.6297, 0.557], ["F", "1a", 0.2019, 0.9722, 0.2338], ["F", "1a", 0.8071, 0.0285, 0.7631]], "relaxed_in": "r²SCAN+U (U = 1 eV on V)", "starting_structure": "a calculated one from the Materials Project"}, "values": {"band_gap_eV": 1.19, "gap_type": "indirect", "valence_top_at": "zone-boundary point k = (0, 0.5, 0.5)", "conduction_bottom_at": "near k = (0.15, 0.14, −0.05)", "least_direct_gap_eV": 1.23, "least_direct_gap_at": "zone-boundary point k = (0, 0.5, 0.5)", "sizes_of_the_largest_moments_within_atomic_spheres_μB": {"V": 1.53}}, "ground_state": {"method": "r²SCAN+U", "program": "dft", "energy_above_hull_meV_per_atom": 27, "band_gap_eV": 0.21, "magnetic_order": "ferromagnetic"}, "notes_on_the_results": {"notes": ["Both edges belong to the majority spin.", "The remaining notes are on the crystal's structure and ground state.", "Another structure of this formula, one from the Materials Project in space group Pmn2_1, lies 26 meV per atom below the crystal."]}, "run_times": {"this_property": ["HSE06 single point with band energies, 2 runs (18 atoms, 40 k-points, spin-polarised): 3.0 min (bands at 7 k-points) and 3.0 min (bands at 9 k-points) on 16 vCPUs (Intel Xeon)."]}}